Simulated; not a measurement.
{"formula": "Nb2Pd9Te", "space_group": "P4/mmm", "property": "relaxed structure and formation energy", "method": {"name": "r²SCAN", "program": "dft", "known_error": "On alloys and other crystals with few anions or none in our tests, it missed measured formation enthalpies by 0.05 eV per atom and volumes by 1.5% on average. Its competing phases and elements may have used any of our builds. Put on one zero, their energies agreed within 0.13 meV per atom in nine of ten, but about one magnetic run in fifty ended in another state."}, "notes": ["A learned potential took the relaxation's first steps, and DFT finished it. No distortion of lower symmetry was looked for, except any that an order of spins or orbitals brings, so the crystal may be unstable against one.", "The values with spin–orbit coupling rest on a further run, with no atom moved. All the others leave it out.", "The hull is built from a list of measured and predicted phases of these elements, in the same method. Most of those were relaxed by a learned potential and then loosely by DFT, which in a few left the potential's cell as it was.", "In our tests the cohesive energies of 22 transition metals missed by 0.4 eV per atom on average, and a compound carries its elements' errors in proportion.", "The states at the Fermi level are averaged over about 0.1 eV.", "A label such as Pd1 counts that element's sites, in the structure's order.", "Our list of phases has no other structure of this formula, so none was compared."], "values": {"formation_energy_eV_per_atom": -0.351, "energy_above_hull_meV_per_atom": 50, "cohesive_energy_eV_per_atom": 4.69, "band_gap_eV": 0.0, "states_at_fermi_level_per_eV_per_atom": 0.33, "unenhanced_sommerfeld_coefficient_mJ_per_K2_per_mol_of_atoms": 0.77, "density_g_per_cm3": 11.02, "volume_Å3_per_atom": 15.96, "magnetic_order": "none", "formation_energy_with_spin_orbit_eV_per_atom": -0.346, "band_gap_with_spin_orbit_eV": 0.0, "states_at_fermi_level_with_spin_orbit_per_eV_per_atom": 0.33, "dimensions_of_bonding": 3, "is_polar": false, "nearest_neighbours_Å": {"Nb–Pd": 2.67, "Pd–Pd": 2.75, "Pd–Te": 2.8}, "neighbours": {"Nb": "12 Pd (4 at 2.67, 4 at 2.80 and 4 at 2.85 Å) [cuboctahedron]", "Pd1": "4 Te at 2.80 Å and 8 Pd at 3.02 Å", "Pd2": "8 Pd (4 at 2.75 and 4 at 2.80 Å) and 4 Nb at 2.85 Å [cuboctahedron]", "Pd3": "8 Pd (4 at 2.75 and 4 at 2.76 Å) and 4 Nb at 2.80 Å [cuboctahedron]", "Pd4": "2 Nb at 2.67 Å, 8 Pd (2 at 2.76, 4 at 2.80 and 2 at 3.02 Å) and 2 Te at 3.02 Å", "Te": "12 Pd (4 at 2.80 and 8 at 3.02 Å) [TePd₁₂ cuboctahedron]"}, "shortest_distances_of_other_pairs_Å": {"Nb–Nb": 3.96}, "lowest_mixture_of_other_formulas": [{"formula": "NbPd3", "space_group": "Pmmn", "share_of_atoms": 0.417, "formation_energy_eV_per_atom": -0.442, "structure_is_from": "the Materials Project"}, {"formula": "NbPd5", "space_group": "Cmmm", "share_of_atoms": 0.375, "formation_energy_eV_per_atom": -0.357, "structure_is_from": "Alexandria"}, {"formula": "Pd3Te2", "space_group": "R32", "share_of_atoms": 0.208, "formation_energy_eV_per_atom": -0.398, "structure_is_from": "OQMD"}], "energy_above_that_mixture_meV_per_atom": 50}, "structure": {"cell": {"a": 3.957, "c": 12.232}, "sites": [["Nb", "2g", 0, 0, 0.3325], ["Pd", "1c", 0.5, 0.5, 0], ["Pd", "2e", 0, 0.5, 0.5], ["Pd", "2h", 0.5, 0.5, 0.3439], ["Pd", "4i", 0, 0.5, 0.1862], ["Te", "1a", 0, 0, 0]], "relaxed_in": "r²SCAN", "before_relaxation": {"source": "a calculated one from the Alexandria database", "space_group": "P4/mmm", "cell": {"a": 3.996, "c": 12.298}, "sites": [["Nb", "2g", 0, 0, 0.3321], ["Pd", "1c", 0.5, 0.5, 0], ["Pd", "2e", 0, 0.5, 0.5], ["Pd", "2h", 0.5, 0.5, 0.3427], ["Pd", "4i", 0, 0.5, 0.1848], ["Te", "1a", 0, 0, 0]]}}, "notes_on_the_results": {"notes": ["Through its 4 Te, Pd1 shares edges with 12 Pd, and corners with 20 Pd (Pd–Te–Pd 118 to 180°). Through its 2 Te, Pd4 shares edges with 3 Pd, and corners with 16 Pd (Pd–Te–Pd 55 to 180°). That count leaves out Nb.", "The formation energy is relative to bcc Nb, fcc Pd (ferromagnetic in r²SCAN, unlike the real metal; the moments lower that metal by about 10 meV per Pd atom) and trigonal Te.", "No lower state came from starting with parallel or opposed spins."]}, "run_times": {"relaxation_and_ground_state": ["The learned potential PET-MAD, first guess at the structure, which DFT may not use (12 atoms): 13 s on 4 vCPUs (AMD EPYC).", "r²SCAN single point, 10 runs (12 atoms): from 9 s (243 k-points, light settings) to 49 s (486 k-points) on 4 vCPUs (Intel Xeon), summing to 4.7 min.", "r²SCAN single point, 4 runs (24 atoms, spin-polarised, light settings): from 9 s (100 k-points) to 26 s (128 k-points) on 16 vCPUs, summing to 66 s.", "r²SCAN relaxation (12 atoms, 196 k-points, 5 steps): 6 s on 16 vCPUs (AMD EPYC).", "r²SCAN single point with band energies (12 atoms, 256 k-points, bands at 126 k-points): 8 s on 16 vCPUs (AMD EPYC).", "r²SCAN single point with density of states (12 atoms, 128 k-points, 1,024-point k-mesh for the density of states): 7 s on 16 vCPUs (AMD EPYC).", "r²SCAN+SOC single point with density of states (12 atoms, 128 k-points, 1,024-point k-mesh for the density of states): 40 s on 16 vCPUs (Intel Xeon).", "Together these used 53 vCPU-minutes."]}}